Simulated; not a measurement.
{"formula": "FrAuH3", "space_group": "I4/mmm", "property": "band gap under pressure", "method": {"name": "r²SCAN, from cells of slightly less and more volume with the shape and atoms relaxed, at 0 K", "program": "dft", "known_error": "In our tests of r²SCAN on nine mostly stiff crystals without moments, the gap's dE/d ln V was on average 1.0 eV from the measured one and its dE/dP 7 meV per GPa, though a soft crystal's error per GPa can be many times that."}, "notes": ["The slopes leave out spin–orbit coupling, which can change them.", "The remaining notes are on the crystal's structure and ground state.", "Nearly all the compounds of Fr from which the hull is built are copies of like elements' compounds, so a missing competing phase is likelier than usual.", "The gap in r²SCAN is typically 20 to 30% too narrow, by our tests."], "values": {"gap_slope_with_pressure_meV_per_GPa": -179, "gap_slope_with_log_volume_eV": 2.42, "least_direct_gap_slope_with_log_volume_eV": 2.2, "hydrostatic_bulk_modulus_GPa": 13.5}, "structure": {"cell": {"a": 6.558, "c": 9.24}, "sites": [["Fr", "4d", 0, 0.5, 0.25], ["Au", "2a", 0, 0, 0], ["Au", "2b", 0, 0, 0.5], ["H", "4e", 0, 0, 0.1784], ["H", "8h", 0.3236, 0.3236, 0]], "relaxed_in": "r²SCAN", "starting_structure": "a guess, made by putting other elements into another crystal's structure, with its cell estimated from like compounds, by learned potentials and a fit to DFT's volumes"}, "ground_state": {"method": "r²SCAN", "program": "dft", "energy_above_hull_meV_per_atom": 0, "band_gap_eV": 3.28, "band_gap_with_spin_orbit_eV": 3.2, "magnetic_order": "none"}, "notes_on_the_results": {"notes": ["With 2% less and more volume (steps of 0.02 in ln V), and the shape and atoms relaxed, the pressure changes by +0.29 and −0.26 GPa, which is a bulk modulus of 13.5 GPa. Each 1% of volume changes a by 0.34% and c by 0.33%.", "The r²SCAN gap changes by −49 meV when squeezed and by +48 meV when stretched, so dE/d ln V is 2.42 eV and dE/dP is −178.5 meV per GPa.", "The least direct gap changes by −44 meV when squeezed and by +44 meV when stretched, so its dE/d ln V is 2.20 eV and its dE/dP is −162.6 meV per GPa."]}, "run_times": {"this_property": ["r²SCAN relaxation in a fixed cell, 2 runs (10 atoms, 192 k-points, 1 step): 8 to 9 s each on 4 vCPUs (AMD EPYC).", "r²SCAN relaxation in a fixed cell, 3 runs (10 atoms, 192 k-points): from 5 s (1 step) to 23 s (3 steps) on 16 vCPUs (AMD EPYC), summing to 36 s.", "r²SCAN single point with band energies, 3 runs (10 atoms, 75 k-points, bands at 42 k-points): 5 to 6 s each on 4 vCPUs (AMD EPYC), summing to 17 s.", "Together these used 12 vCPU-minutes."]}}